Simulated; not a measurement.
{"formula": "CuWO3F2", "space_group": "P2_1/m", "property": "surface energy and band edges", "of": {"face": "(0 0 1)", "termination": "2 F, with O at 1.21 Å, W at 1.63 Å, 2 O at 2.75 Å and 2 Cu at 4.29 Å beneath it as cut"}, "method": {"name": "r²SCAN on a slab", "program": "dft"}, "notes": ["The cut isn't flat, but goes round some atoms.", "The cut breaks 11.3 Cu–F (1.95 Å) bonds per nm², besides 11.3 Cu–F (2.56 Å) contacts, for the two new faces together.", "The slab is bare and stoichiometric. A learned potential (PET-OMat) chose its cut and starting positions, from which r²SCAN relaxed it, with its middle held.", "The values leave out spin–orbit coupling.", "The remaining notes are on the crystal's structure and ground state.", "r²SCAN can choose the wrong magnetic order, or give one to a crystal that really has none."], "caution": "Some of these results are doubtful; see the notes after them.", "structure": {"cell": {"a": 3.689, "b": 9.606, "c": 5.218, "beta": 106.07}, "sites": [["Cu", "2a", 0, 0, 0], ["W", "2e", 0.2139, 0.25, 0.5307], ["O", "2e", 0.7445, 0.25, 0.6149], ["O", "4f", 0.1244, 0.1094, 0.3082], ["F", "4f", 0.3418, 0.1104, 0.8561]], "relaxed_in": "r²SCAN", "starting_structure": "a calculated one from the Materials Project", "slab": {"atoms": 84, "thickness_A": 30.1, "surface_cell": {"a": 3.69, "b": 9.61, "gamma": 90.0}}}, "values": {"surface_energy_J_per_m2": null, "ionisation_energy_eV": null, "electron_affinity_eV": null}, "ground_state": {"method": "r²SCAN", "program": "dft", "energy_above_hull_meV_per_atom": 0, "magnetic_order": "antiferromagnetic"}, "notes_on_the_results": {"notes": ["The slab, or the cell that it's set against, may not have kept the crystal's state of spins and orbitals, since the slab has under a quarter of that cell's gap. So its figures are unreliable, and none is given as a value.", "The remaining notes are on the crystal's structure and ground state.", "Without a U, the gap in r²SCAN of a compound with moments on an open d shell can be several times too narrow."], "on_the_method": {"known_error": "None applies, since it gives no value."}}, "run_times": {"this_property": ["The learned potential PET-OMat, first guess at the structure, which DFT may not use (28 atoms): 12 s on 4 vCPUs (AMD EPYC).", "The learned potential PET-OMat, screening and relaxations of candidate slabs, 4 runs: from 69 s (at most 96 atoms, 1 face) to 20 min (at most 200 atoms, 8 faces) on 16 vCPUs, summing to 30 min.", "r²SCAN relaxation in a fixed cell, 8 runs (spin-polarised, cell with vacuum): from 1.8 min (56 atoms, 10 k-points, 7 steps) to 7.0 min (168 atoms, 4 k-points, 8 steps) on 16 vCPUs (AMD EPYC), summing to 27 min.", "r²SCAN single point, 16 runs (spin-polarised): from 12 s (28 atoms, 48 k-points) to 3.4 min (84 atoms, 24 k-points, cell with vacuum) on 16 vCPUs (AMD EPYC), summing to 21 min.", "r²SCAN single point with band energies, 5 runs (spin-polarised): from 9 s (28 atoms, 24 k-points, bands at 1 k-point) to 6.9 min (168 atoms, 6 k-points, bands at 14 k-points, cell with vacuum) on 16 vCPUs (AMD EPYC), summing to 21 min.", "HSE06 single point with band energies (28 atoms, 24 k-points, bands at 2 k-points, spin-polarised): 75 s on 16 vCPUs (AMD EPYC).", "HSE06 single point (112 atoms, 4 k-points, spin-polarised, cell with vacuum): 2.3 h on 32 vCPUs (AMD EPYC).", "HSE06 single point (56 atoms, 8 k-points, spin-polarised, cell with vacuum): 79 min on 16 vCPUs (AMD EPYC).", "HSE06 single point, unfinished, 2 runs (56 atoms, spin-polarised, cell with vacuum): 5.0 h (8 k-points) and 5.0 h (10 k-points) on 16 vCPUs (AMD EPYC).", "Together these used 282 vCPU-hours.", "These runs were for 4 cuts of its faces together."]}}